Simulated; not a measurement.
{"what": "The least recoil energy that knocks Pt off a surface, as in sputtering and in the ion step of plasma atomic layer etching", "surface": "bare Pt(111)", "kick": "It's given to the Pt atom, 50° from the outward normal, towards one azimuth that was drawn at random from those with no atom straight ahead.", "series": "Other records change the material, its ending, the modifier, its coverage, the kicked atoms or the angle.", "method": "Born–Oppenheimer molecular dynamics in plane-wave PAW DFT, with r²SCAN in VASP, a cutoff of 400 eV and no dipole correction. It has a shifted 2×2 mesh, Gaussian smearing of 0.2 eV, whose free energy it follows, and the PAW file Pt.", "search": "The kicked atoms are given one common velocity, and the rest start still, at 0 K. Velocity Verlet moves them on VASP's forces, with no thermostat and a time step that keeps each move under about 0.1 Å. As bonds stretch, the electrons are solved again from spin-polarised starts, and a lower state is taken. A trial near the threshold then goes back to about where that state became the lower. The energy that it still gains is added to the outward motion of the kicked atoms and their ligands. A trial ends once the leading atom has turned back, or has come clear, with whatever it carries, by 2.5 Å more than the covalent radii's sum and at least 4 Å, or by 0.8 Å less once it's over the whole slab and pulled by under 0.2 eV/Å. One that does neither in 1.6 ps or 700 steps, or that nears the slab's next image, counts as not leaving. One that is clear counts as leaving if it has energy to spare. That is its kinetic energy along the normal, less the binding that remains and the numerical drift of the total energy, of which a hot molecule, or one with atoms that weren't kicked, is charged only its rise's share. The binding comes from the slab and the fragment calculated apart, each neutral and as it stands. Kicks are tried until one that takes it off and one that doesn't lie within 6%. That assumes that a stronger kick never does less, which can fail where the atom runs into others or can take them with it. Where that seemed likely, a weaker kick was tried too.", "limits": "This is one site and one direction, and counts only the first flight. What leaves is taken to be neutral, and the electrons stay in their lowest state that was found. Their total spin is free to change, which a real flight may be too quick for, and would then cost more. There are no vibrations, which would spread the threshold, and no spin–orbit coupling, which would lower it for a heavy open-shell atom. It isn't the ion energy at which sputtering begins, since an ion passes on only part of its energy, and that has to be turned outwards.", "check_against_measurements": "Three thresholds in r²SCAN were checked against electron-beam damage. A threshold's largest part is the energy to free an atom, which was checked by 24 elements' cohesive energies, without zero-point or spin–orbit terms. In r²SCAN those are a mean of 0.36 eV (6%) off, and the differences between elements 0.51 eV (25%), of which 94% have the right sign. The three thresholds meet the marks that were set beforehand, but those differences miss theirs, of 20%, so a comparison between elemental solids is rough. Pt's own cohesive energy is 5.72 eV, 2.1% under the measured one (Kittel, 2005).", "slab": "Pt₆₀, over 80 Å². The slab was cut from the bulk crystal, with 5 atomic layers. The lowest 2 are held at the bulk's places. Its lattice is r²SCAN+rVV10's, from our DFT code. Its free atoms were relaxed in r²SCAN in VASP, to a largest force of 0.03 eV/Å. The relaxation was local, and in this one cell, so it can miss a reconstruction of the real face.", "threshold_in_r²SCAN": {"eV": 11.1, "between_eV": [10.83, 11.43], "found": "as the middle of those two kicks, to within 2.7%", "the_Pt_leaves_just_above_it_as": "Pt", "ratio_to_the_frozen_removal_energy": 1.58, "note": "After a kick of 10.83 eV, Pt turns back, with any bonds to the slab stretched far or broken. It then still has 1.7 eV of sideways motion, and wasn't followed further, so it might bounce off, and a kick under this threshold remove it in the end."}, "doubts": ["Some of these results are doubtful; see the notes after them."], "the_kicked_atoms": {"about": "In r²SCAN, before the kick. Bonds are judged by distance, up to 1.25 times the covalent radii's sum, but none is counted between a compound's cations, and only one for an H on a non-metal. Bader's charges scatter by about 0.1 e between like atoms.", "kicked_mass_Da": 195.1, "depth_of_the_Pt_under_the_highest_atom_Å": 0.0, "bonds_to_the_rest_Å": {"Pt–Pt": [2.77, 2.77, 2.77, 2.78, 2.78, 2.78, 2.8, 2.8, 2.81]}, "in_the_way": "Going straight, a kicked Pt would pass 1.95 Å from Pt 52. They're 2.78 Å apart at rest, and their covalent radii sum to 2.72. So it probably has to squeeze past, and the threshold may not be a measure of its bonds alone.", "Bader_charges_e": {"the_kicked_Pt": -0.05, "mean_of_the_atoms_that_hold_it": {"Pt": -0.02}}, "the_slab's_moment_μB": 21.93}, "frozen_removal_energy": {"about": "The energy to take the kicked atoms far away with every atom frozen, theirs and the slab's, as single points on the r²SCAN structure. The slab and the free atoms are each neutral, and each the lowest that a few starting spins led to. The other methods start from r²SCAN's electronic states, and only rVV10 has long-range dispersion. Nothing relaxes, so it's more than a desorption energy.", "eV": {"r²SCAN": 7.06, "r²SCAN+rVV10": 7.49, "PBEsol": 7.94, "RPBE": 5.87}, "the_methods": "agree that it costs energy", "spread_eV": 2.07, "spread_%_of_r²SCAN's": 29.4, "moments_in_r²SCAN_μB": {"free Pt": 2, "the slab that is left": 20.34}, "note": "The slab that is left has 0.0 μB in PBEsol and 0.0 μB in RPBE."}, "trials_in_r²SCAN": [{"kick_eV": 9.498, "outcome": "the Pt turned back", "after_fs": 276, "steps_calculated": 62, "highest_rise_Å": 3.22, "drift_of_the_total_energy_%_of_the_kick": -0.1}, {"kick_eV": 10.83, "outcome": "the Pt turned back, while still moving fast sideways", "after_fs": 432, "steps_calculated": 93, "highest_rise_Å": 4.03, "drift_of_the_total_energy_%_of_the_kick": -0.1}, {"kick_eV": 11.43, "outcome": "Pt leaves", "after_fs": 355, "steps_calculated": 84, "highest_rise_Å": 4.71, "kinetic_energy_along_the_normal_eV": 0.28, "binding_that_remains_eV": 0.14, "spare_eV": 0.14, "drift_of_the_total_energy_%_of_the_kick": 0.0}, {"kick_eV": 12.26, "outcome": "Pt leaves", "after_fs": 287, "steps_calculated": 77, "highest_rise_Å": 4.79, "kinetic_energy_along_the_normal_eV": 0.98, "binding_that_remains_eV": 0.11, "spare_eV": 0.85, "drift_of_the_total_energy_%_of_the_kick": 0.2}, {"kick_eV": 15.83, "outcome": "Pt leaves", "after_fs": 196, "steps_calculated": 69, "highest_rise_Å": 4.66, "kinetic_energy_along_the_normal_eV": 3.73, "binding_that_remains_eV": 0.12, "spare_eV": 3.57, "drift_of_the_total_energy_%_of_the_kick": 0.3}], "the_slowest_flight_that_left": {"about": "In r²SCAN, after the kick of 11.43 eV. The rise, the kinetic energy and the pull are along the normal, for the centre of mass of the kicked atoms with any ligands that hung on them, less any that have broken away. Their moment is that within the PAW spheres, which hold only part of it.", "columns": ["fs", "rise_Å", "kinetic_energy_eV", "the_cell's_potential_energy_eV", "pull_back_eV_per_Å", "moment_μB"], "rows": [[24.53, 0.52, 4.53, 1.8, -0.63, 0.16], [46.12, 1.0, 5.57, 2.74, -2.51, 0.2], [68.97, 1.55, 5.84, 2.91, 1.51, 0.17], [89.4, 2.02, 4.71, 4.38, 2.97, 0.27], [115.37, 2.53, 3.24, 5.3, 2.7, 0.78], [148.4, 3.06, 1.98, 6.3, 2.19, 0.97], [185.29, 3.51, 1.13, 6.84, 1.55, 1.13], [241.89, 4.01, 0.57, 7.58, 0.71, 1.47], [320.06, 4.52, 0.33, 7.98, 0.31, 1.52]], "hardest_pull_eV_per_Å": 2.99, "at_a_rise_of_Å": 2.1, "as_Pt_comes_clear": {"angle_from_the_normal_deg": 70, "kinetic_energy_of_its_sideways_motion_eV": 2.14, "kinetic_energy_of_the_slab_eV": 0.98, "largest_move_of_an_atom_of_the_slab_Å": 0.42}}, "least_energy_of_a_particle_that_could_give_the_kick": {"about": "By the kinematics of one elastic head-on collision, from the r²SCAN threshold. They hold only for one direct hit from behind the atom, as by an electron that has crossed a thin foil, and aren't thresholds for a plasma's ions.", "an_ion_eV": {"He": 141.0, "Ne": 32.8, "Ar": 19.7, "Kr": 13.2, "Xe": 11.6}, "an_electron_keV": 617.0}, "tests_of_the_method": {"The frozen removal energy in r²SCAN on a shifted 4×4 mesh": {"eV": 7.08, "difference_eV": 0.02, "difference_%": 0.3}}, "structure": {"about": "In Å, with atoms counted from 0.", "cell": [[9.615, 0.0, 0.0], [-4.807, 8.327, 0.0], [0.0, 0.0, 23.1]], "symbols": ["Pt", "Pt", "Pt", "Pt", "Pt", "Pt", "Pt", "Pt", "Pt", "Pt", "Pt", "Pt", "Pt", "Pt", "Pt", "Pt", "Pt", "Pt", "Pt", "Pt", "Pt", "Pt", "Pt", "Pt", "Pt", "Pt", "Pt", "Pt", "Pt", "Pt", "Pt", "Pt", "Pt", "Pt", "Pt", "Pt", "Pt", "Pt", "Pt", "Pt", "Pt", "Pt", "Pt", "Pt", "Pt", "Pt", "Pt", "Pt", "Pt", "Pt", "Pt", "Pt", "Pt", "Pt", "Pt", "Pt", "Pt", "Pt", "Pt", "Pt"], "positions": [[-1.602, 2.776, 2.0], [-1.602, 5.551, 2.0], [-4.006, 6.939, 2.0], [0.801, 1.388, 2.0], [0.801, 4.163, 2.0], [3.205, 0.0, 2.0], [3.205, 2.776, 2.0], [3.205, 5.551, 2.0], [0.801, 6.939, 2.0], [5.609, 1.388, 2.0], [5.609, 4.163, 2.0], [8.012, 0.0, 2.0], [-0.801, 1.388, 4.266], [-0.801, 4.163, 4.266], [-3.205, 5.551, 4.266], [1.602, 0.0, 4.266], [1.602, 2.776, 4.266], [-0.801, 6.939, 4.266], [4.006, 1.388, 4.266], [4.006, 4.163, 4.266], [1.602, 5.551, 4.266], [6.41, 0.0, 4.266], [6.41, 2.776, 4.266], [4.006, 6.939, 4.266], [-0.003, -0.007, 6.526], [-0.003, 2.768, 6.526], [-2.406, 4.156, 6.525], [-2.407, 6.933, 6.525], [2.401, 1.381, 6.526], [-0.003, 5.544, 6.525], [4.804, -0.007, 6.525], [4.805, 2.769, 6.525], [2.401, 4.157, 6.525], [2.4, 6.932, 6.525], [7.208, 1.38, 6.526], [4.805, 5.545, 6.526], [-4.015, 6.918, 8.79], [0.793, 1.367, 8.79], [-1.611, 2.755, 8.789], [-1.611, 5.531, 8.789], [3.196, -0.02, 8.79], [0.792, 4.143, 8.789], [0.792, 6.919, 8.789], [5.6, 1.368, 8.789], [3.196, 2.755, 8.789], [3.196, 5.531, 8.789], [8.004, -0.02, 8.79], [5.6, 4.143, 8.788], [-3.201, 5.545, 11.09], [1.606, -0.006, 11.09], [-0.798, 1.382, 11.09], [-0.798, 4.157, 11.089], [-0.798, 6.933, 11.09], [1.606, 2.77, 11.089], [1.606, 5.546, 11.089], [6.413, -0.006, 11.09], [4.01, 1.382, 11.089], [4.01, 4.158, 11.089], [4.01, 6.934, 11.09], [6.414, 2.77, 11.089]], "held_atoms": [0, 1, 2, 3, 4, 5, 6, 7, 8, 9, 10, 11, 12, 13, 14, 15, 16, 17, 18, 19, 20, 21, 22, 23], "kicked_atoms": [48], "direction_of_the_kick": [0.477, 0.599, 0.643], "moves_of_over_0.2_Å_by_the_end_of_the_trial_at_11.43_eV": {"Pt 27": [0.04, 0.02, 0.21], "Pt 36": [0.11, 0.04, 0.28], "Pt 39": [0.04, 0.08, 0.3], "Pt 40": [0.1, 0.13, 0.23], "Pt 43": [0.11, 0.17, 0.02], "Pt 48": [3.11, 4.5, 4.71], "Pt 49": [0.06, 0.15, 0.19], "Pt 50": [0.19, 0.13, 0.08], "Pt 51": [0.3, 0.16, 0.12], "Pt 52": [-0.02, 0.06, 0.42], "Pt 53": [0.34, 0.18, 0.04], "Pt 54": [0.08, 0.26, 0.11], "Pt 55": [-0.07, 0.2, 0.04], "Pt 56": [0.24, 0.23, 0.21], "Pt 57": [0.11, 0.22, -0.01], "Pt 58": [0.07, 0.25, 0.09], "Pt 59": [0.25, 0.04, 0.01]}}, "notes_on_the_results": {"doubts": ["r²SCAN gives this metal's slab magnetic moments, which the real one probably lacks."]}, "run_times": ["r²SCAN relaxation in VASP (60 atoms): 1,438 s on 32 vCPUs (AMD EPYC).", "single point in VASP (r²SCAN), 7 runs (59 to 60 atoms): 767 to 2,357 s each on 32 vCPUs (AMD EPYC, Intel Xeon).", "single points of a free atom or molecule in VASP, in several spin states (r²SCAN) (1 atoms): 563 s on 16 vCPUs (AMD EPYC).", "a leg of a r²SCAN trajectory in VASP, 21 runs (60 atoms): 2,607 to 11,472 s each on 32 vCPUs (AMD EPYC, Intel Xeon).", "single points in VASP (r²SCAN, r²SCAN+rVV10, PBEsol, RPBE), 2 runs (59 to 60 atoms): 1,488 to 1,770 s each on 32 vCPUs (AMD EPYC).", "single points of a free atom or molecule in VASP, in several spin states (r²SCAN, r²SCAN+rVV10, PBEsol, RPBE) (1 atoms): 856 s on 16 vCPUs (AMD EPYC).", "r²SCAN single point in VASP, with Bader's charges by critic2 (60 atoms): 595 s on 32 vCPUs (AMD EPYC)."]}